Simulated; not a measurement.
{"formula": "Sm4Ge3S12", "space_group": "R3c", "property": "relaxed structure and formation energy", "method": {"name": "r²SCAN", "program": "our DFT code", "known_error": "On compounds of trivalent lanthanides with 4f in the core in our tests, it missed measured volumes by 1.5% and five formation enthalpies by 0.1 eV per atom on average. Its competing phases and elements may have used any of our builds. Put on one zero, their energies agreed within 0.13 meV per atom in nine of ten, but about one magnetic run in fifty ended in another state."}, "notes": ["A learned potential took the relaxation's first steps, and DFT finished it. No distortion of lower symmetry was looked for, except any that an order of spins or orbitals brings, so the crystal may be unstable against one.", "The hull is built from a list of measured and predicted phases of these elements, in the same method. Most of those were relaxed by a learned potential and then loosely by DFT, which in a few left the potential's cell as it was.", "A label such as Sm1 counts that element's sites, in the structure's order.", "Our list of phases has no other structure of this formula, so none was compared.", "Sm is calculated as trivalent, with its 4f electrons held in the core, so their moment and levels are left out. Its PAW file is pslibrary's, regenerated with an added f projector that was set by agreement with VASP.", "Holding 4f in the core leaves false steps in formation energy from one lanthanide to the next. The energy above the hull mostly cancels these steps. A frozen 4f shell overstates the lanthanides' contraction. In our r²SCAN tests against measured cells, insulators' volumes were typically 2% too large with Pr or Nd and 1 to 2% too small with Dy to Tm, against 0.5% too large with Y, La or Lu. Sm's empty 4f level may really lie below the conduction band, and narrow the gap.", "The gap in r²SCAN is usually too narrow, unless a real 4f level lies inside it."], "values": {"formation_energy_eV_per_atom": -1.466, "energy_above_hull_meV_per_atom": 0, "band_gap_eV": 2.37, "gap_is_direct": false, "least_direct_gap_eV": 2.42, "density_g_per_cm3": 4.7, "volume_Å3_per_atom": 22.37, "magnetic_order_without_4f_moments": "none", "dimensions_of_bonding": 3, "is_polar": true, "nearest_neighbours_Å": {"Ge–S": 2.2, "Sm–S": 2.83}, "neighbours": {"Sm1": "9 S (6 at 2.85 and 3 at 3.39 Å)", "Sm2": "9 S (7 at 2.83 to 3.02 and 2 at 3.65 to 3.66 Å) and 1 Ge at 3.63 Å", "Ge": "4 S (2 at 2.20, 1 at 2.21 and 1 at 2.25 Å) [GeS₄ tetrahedron, angles 102 to 125°]", "S1, S2 and S4": "1 Ge at 2.20 to 2.21 Å and 3 Sm (2 at 2.83 to 3.02 and 1 at 3.39 to 3.66 Å)", "S3": "1 Ge at 2.25 Å and 3 Sm (2 at 2.85 and 1 at 2.89 Å)"}, "shortest_distances_of_other_pairs_Å": {"Sm–Sm": 3.95}, "lowest_mixture_of_other_formulas": [{"formula": "Sm12Ge5S28", "space_group": "P1", "share_of_atoms": 0.789, "formation_energy_eV_per_atom": -1.75, "structure_is_by_analogy": true}, {"formula": "GeS2", "space_group": "P2_1/c", "share_of_atoms": 0.21, "formation_energy_eV_per_atom": -0.402, "structure_is_from": "the Materials Project"}], "energy_above_that_mixture_meV_per_atom": 0}, "measured": ["Measured: density 4.73 g/cm³ (hexagonal axes, rhombohedral, calculated from X-ray cell).", "Measured: density 4.73 g/cm³ (hexagonal, X-ray density).", "Measured: density 4.73 g/cm³ (rhombohedral R3c, X-ray density)."], "structure": {"cell": {"a": 19.312, "c": 7.896}, "sites": [["Sm", "6a", 0, 0, 0], ["Sm", "18b", 0.0064, 0.2345, 0.2154], ["Ge", "18b", 0.1467, 0.4678, 0.3299], ["S", "18b", 0.0633, 0.3927, 0.5317], ["S", "18b", 0.0884, 0.2023, 0.505], ["S", "18b", 0.1231, 0.0592, 0.2498], ["S", "18b", 0.1516, 0.3789, 0.1637]], "relaxed_in": "r²SCAN", "before_relaxation": {"source": "a calculated one from the Materials Project", "space_group": "R3c", "cell": {"a": 19.308, "c": 7.903}, "sites": [["Sm", "6a", 0, 0, 0], ["Sm", "18b", 0.0062, 0.2343, 0.2144], ["Ge", "18b", 0.1466, 0.4677, 0.3289], ["S", "18b", 0.0632, 0.3929, 0.5307], ["S", "18b", 0.0883, 0.2023, 0.5041], ["S", "18b", 0.1231, 0.0594, 0.2496], ["S", "18b", 0.1516, 0.3788, 0.1633]]}}, "notes_on_the_results": {"notes": ["Through its 9 S, Sm1 shares faces with 2 Sm, edges with 6 Sm and 3 Ge, and corners with 3 Ge. Through its 9 S, Sm2 shares faces with 2 Sm, edges with 2 Sm and 3 Ge, and corners with 8 Sm and 3 Ge. Through its 4 S, Ge shares edges with 4 Sm, and corners with 4 Sm.", "The formation energy is relative to rhombohedral Sm, diamond Ge and orthorhombic S₈.", "The relaxed crystal is itself among the listed phases, one from the Materials Project, and the Materials Project or the COD lists a sample in its space group.", "No moments survive from a start with parallel spins.", "The band gap is indirect, from Γ to a point near k = (0, 0.67, 0.05). At their nearest, the two edges' k-points lie 0.25 Å⁻¹ apart. The least direct gap lies at a point near k = (0.33, 0.08, 0). Here k is in the reciprocal axes of the conventional cell."]}, "run_times": {"relaxation_and_ground_state": ["The learned potential PET-OMat, first guess at the structure, which DFT may not use (38 atoms): 13 s on 4 vCPUs (AMD EPYC).", "Our DFT code, r²SCAN single point, 2 runs (38 atoms): 20 s (54 k-points) and 22 s (3×3×3 k-mesh, spin-polarised) on 16 vCPUs (AMD EPYC).", "Our DFT code, r²SCAN relaxation (38 atoms, 3×3×3 k-mesh, 6 steps): 24 s on 16 vCPUs (AMD EPYC).", "Our DFT code, r²SCAN single point with band energies, 3 runs (38 atoms, 3×3×3 k-mesh): from 21 s (bands at 12 k-points) to 33 s (bands at 26 k-points) on 16 vCPUs (AMD EPYC), summing to 84 s.", "Together these used 41 vCPU-minutes."]}}